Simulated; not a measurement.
{"formula": "Zr3TiSb2", "space_group": "Immm", "property": "magnetic ordering temperature, exchange couplings and magnons", "method": {"name": "r²SCAN linear response, with a classical Monte Carlo", "program": "The DFT code and UppASD 6.0.2"}, "notes": ["The spins are turned slightly, with all the electrons free to relax, and the energy is mapped on E = −Σ J e·e over pairs of unit vectors, so a positive J favours parallel spins.", "The Curie–Weiss temperature is much rougher than an ordering temperature, and can have the wrong sign where couplings compete.", "A coupling's neighbours are the number of such pairs that an atom of its first site has, on average.", "The values leave out spin–orbit coupling."], "caution": "Some of these results are doubtful; see the notes after them.", "values": {"neel_temperature_K": 280, "mean_field_temperature_K": 450, "curie_weiss_temperature_K": -305, "model_keeps_the_order": true, "magnon_bandwidth_meV": 360, "fastest_magnon_speed_km_per_s": 170, "mean_spins_with_what_they_induce_μB": {"Ti": 0.82}, "chief_couplings": [{"pair": "Ti–Ti", "distance_Å": 3.95, "neighbours": 2, "spins": "opposed", "J_meV": -6.3}, {"pair": "Ti–Ti", "distance_Å": 4.21, "neighbours": 2, "spins": "parallel", "J_meV": 9.5}, {"pair": "Ti–Ti", "distance_Å": 5.78, "neighbours": 4, "spins": "opposed", "J_meV": -21.1}, {"pair": "Ti–Ti", "distance_Å": 7.91, "neighbours": 2, "spins": "parallel", "J_meV": -2.4}, {"pair": "Ti–Ti", "distance_Å": 8.34, "neighbours": 4, "spins": "opposed", "J_meV": -0.13}, {"pair": "Ti–Ti", "distance_Å": 8.34, "neighbours": 4, "spins": "parallel", "J_meV": -0.04}, {"pair": "Ti–Ti", "distance_Å": 8.43, "neighbours": 2, "spins": "parallel", "J_meV": -1.6}, {"pair": "Ti–Ti", "distance_Å": 11.55, "neighbours": 4, "spins": "parallel", "J_meV": 2.8}]}, "structure": {"cell": {"a": 3.953, "b": 4.213, "c": 15.644}, "sites": [["Zr", "2a", 0, 0, 0], ["Zr", "4j", 0.5, 0, 0.176], ["Ti", "2c", 0.5, 0.5, 0], ["Sb", "4j", 0.5, 0, 0.3645]], "relaxed_in": "r²SCAN", "starting_structure": "a calculated one from the Alexandria database"}, "ground_state": {"method": "r²SCAN", "program": "dft", "energy_above_hull_meV_per_atom": 0, "magnetic_order": "antiferromagnetic"}, "notes_on_the_results": {"notes": ["In this calculation it is a metal.", "All of one atom's couplings add up to: Ti +116 meV. In such a sum each counts as positive where it favours this order. The model fades them out between 12 and 24 Å, and each sum is of the faded ones, though the chief couplings are given whole. In the model, parallel spins lie 98 meV per spin above this order, with the structure held.", "In the model this order is stable against every small turn, so no spiral, canting or other order lies lower.", "In one direction its order has next to no stiffness, since its layers or chains are hardly coupled or since couplings cancel, and a lone layer or chain of such spins never quite orders. So the Monte Carlo's figure is only an estimate: the temperature at which the order spreads across the finite sample that was simulated, or across one of its layers. Whether and where the real crystal orders would depend on its anisotropy and on quantum fluctuations, which are left out.", "The magnons are from linear spin-wave theory without anisotropy. The long waves' speed in the slowest direction couldn't be settled. The higher magnons would be broadened by the electrons' spin flips. The model holds these small moments at a fixed size, so its magnons may be far off.", "The response is on a k-mesh of 405 points, with a smearing of 0.1 eV.", "Moments this small change their size as they turn, which the model leaves out, so the temperatures may be wrong by a factor of two or more.", "A metal's distant couplings converge slowly. In our test on 142 metals of up to 16 atoms, by the force theorem, a k-mesh 1.5 times as fine, with the couplings faded out by 36 Å, changed the mean-field temperature by a median 1%. It changed those stiffnesses and magnon speeds that we would give as values by a median 3%, and one in ten by over 14%, and it reversed the order's stability against small turns in 9 of the metals.", "The remaining notes are on the crystal's structure and ground state.", "Only some starts reach its moments, and DFT often gives such a metal moments that the real one lacks, so this one's may not be real."]}, "run_times": {"this_property": ["r²SCAN single point (12 atoms, 80 k-points, spin-polarised, light settings): 24 s on 4 vCPUs (AMD EPYC).", "r²SCAN single point with exchange couplings (12 atoms, 405 k-points, spin-polarised): 12 min on 16 vCPUs (Intel Xeon).", "UppASD, classical Heisenberg Monte Carlo temperature scan with the model's ground state and spin waves (2 spins and 436 couplings per cell, supercells of some thousands of spins): 5.0 min on 2 vCPUs (AMD EPYC).", "Together these used 3.3 vCPU-hours."]}}